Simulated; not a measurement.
{"series": "on α-cristobalite SiO₂(101) with 4.9 single silanols per nm²: first MoCl₅ binds at O–H and loses Cl as HCl; and in this step a molecule swaps Et for the grafted group's Cl", "what_changes": "the molecule", "about": "These values are gathered from the members' own records, and the series may have further members that aren't given here. A pair of members is compared in the methods that have both. The methods disagree on it if two put it in opposite orders, each by more than any stated margin, and it's otherwise too close to tell if one is within that margin. Signs are counted likewise. A percentage is null where the mean size is within the margin. Agreement between methods doesn't show that they're right.", "quantities": [{"quantity": "the largest rise on the whole way from the reactants to the products, any desorption included, in eV", "methods_and_checks": ["Plane-wave PAW DFT on slabs in the DFT code, with no zero-point terms. A learned potential proposed the structures, r²SCAN+rVV10 converged them, and any other method is a single point on those. This sort of step hasn't been checked against measurements. Where 17 of our saddles' energies from the gas were set against experiments, mostly for small molecules on silicon and metals, r²SCAN+rVV10 was off by 0.38 eV on average (70% of their mean size), and too low in 16. On the same structures the error was 0.30 eV (55%) in rev-vdW-DF2, 0.28 eV (51%) in RPBE. RPBE has no dispersion term, so can put a state that dispersion binds, as it does a large adsorbed molecule, far too high. The methods' agreement is therefore also counted without it. A value “on a cluster” is a hybrid's on the slab, corrected to the named method on a cluster that is cut from it, and so isn't independent of that hybrid's."], "members": [{"member": "AlEt₃ monomer", "note": "A path with no barrier was found. The rise from the adsorbed complex is unknown."}, {"member": "BEt₃", "r²SCAN+rVV10": 0.82, "HSE06-D3(BJ)": 0.87, "rev-vdW-DF2": 0.78, "RPBE": 1.57, "ωB97M-V on a cluster": 0.95}, {"member": "ZnEt₂", "note": "Its own record lists a doubt.", "r²SCAN+rVV10": 0.86, "HSE06-D3(BJ)": 0.78, "rev-vdW-DF2": 0.65, "RPBE": 0.52, "ωB97M-V on a cluster": 0.78}], "agreement": {"margin": 0.03, "all methods but RPBE and ωB97M-V on a cluster": {"on_each_member's_sign": {"agree": 2, "disagree": 0}, "on_each_pair's_order": {"agree": 0, "disagree": 1}}, "all methods": {"on_each_member's_sign": {"agree": 2, "disagree": 0}, "on_each_pair's_order": {"agree": 0, "disagree": 1}}, "HSE06-D3(BJ) against r²SCAN+rVV10": {"on_each_member's_sign": {"agree": 2, "disagree": 0}, "on_each_pair's_order": {"agree": 0, "disagree": 1}, "mean_difference": -0.015, "mean_absolute_difference_as_percent_of_the_mean_size": 7.7, "mean_absolute_difference_in_changes_between_members_as_percent_of_their_mean_size": 325.0}, "rev-vdW-DF2 against r²SCAN+rVV10": {"on_each_member's_sign": {"agree": 2, "disagree": 0}, "on_each_pair's_order": {"agree": 0, "disagree": 1}, "mean_difference": -0.125, "mean_absolute_difference_as_percent_of_the_mean_size": 14.9, "mean_absolute_difference_in_changes_between_members_as_percent_of_their_mean_size": 425.0}, "RPBE against r²SCAN+rVV10": {"on_each_member's_sign": {"agree": 2, "disagree": 0}, "on_each_pair's_order": {"agree": 0, "disagree": 1}, "mean_difference": 0.205, "mean_absolute_difference_as_percent_of_the_mean_size": 64.9, "mean_absolute_difference_in_changes_between_members_as_percent_of_their_mean_size": 2725.0}, "ωB97M-V on a cluster against r²SCAN+rVV10": {"on_each_member's_sign": {"agree": 2, "disagree": 0}, "on_each_pair's_order": {"agree": 0, "disagree": 1}, "mean_difference": 0.025, "mean_absolute_difference_as_percent_of_the_mean_size": 12.5, "mean_absolute_difference_in_changes_between_members_as_percent_of_their_mean_size": 525.0}}}, {"quantity": "the saddle's energy from the gas, in eV", "methods_and_checks": ["Plane-wave PAW DFT on slabs in the DFT code, with no zero-point terms. A learned potential proposed the structures, r²SCAN+rVV10 converged them, and any other method is a single point on those. This sort of step hasn't been checked against measurements. Where 17 of our saddles' energies from the gas were set against experiments, mostly for small molecules on silicon and metals, r²SCAN+rVV10 was off by 0.38 eV on average (70% of their mean size), and too low in 16. On the same structures the error was 0.30 eV (55%) in rev-vdW-DF2, 0.28 eV (51%) in RPBE. RPBE has no dispersion term, so can put a state that dispersion binds, as it does a large adsorbed molecule, far too high. The methods' agreement is therefore also counted without it. A value “on a cluster” is a hybrid's on the slab, corrected to the named method on a cluster that is cut from it, and so isn't independent of that hybrid's."], "members": [{"member": "AlEt₃ monomer", "note": "A path with no barrier was found."}, {"member": "BEt₃", "r²SCAN+rVV10": 0.19, "HSE06-D3(BJ)": 0.36, "rev-vdW-DF2": 0.28, "RPBE": 1.57, "ωB97M-V on a cluster": 0.36}, {"member": "ZnEt₂", "note": "Its own record lists a doubt.", "r²SCAN+rVV10": -0.86, "HSE06-D3(BJ)": -0.76, "rev-vdW-DF2": -0.43, "RPBE": 0.52}], "agreement": {"margin": 0.03, "all methods but RPBE and ωB97M-V on a cluster": {"on_each_member's_sign": {"agree": 2, "disagree": 0}, "on_each_pair's_order": {"agree": 1, "disagree": 0}}, "all methods": {"on_each_member's_sign": {"agree": 1, "disagree": 1}, "on_each_pair's_order": {"agree": 1, "disagree": 0}}, "HSE06-D3(BJ) against r²SCAN+rVV10": {"on_each_member's_sign": {"agree": 2, "disagree": 0}, "on_each_pair's_order": {"agree": 1, "disagree": 0}, "mean_difference": 0.135, "mean_absolute_difference_as_percent_of_the_mean_size": 25.7, "mean_absolute_difference_in_changes_between_members_as_percent_of_their_mean_size": 6.7}, "rev-vdW-DF2 against r²SCAN+rVV10": {"on_each_member's_sign": {"agree": 2, "disagree": 0}, "on_each_pair's_order": {"agree": 1, "disagree": 0}, "mean_difference": 0.26, "mean_absolute_difference_as_percent_of_the_mean_size": 49.5, "mean_absolute_difference_in_changes_between_members_as_percent_of_their_mean_size": 32.4}, "RPBE against r²SCAN+rVV10": {"on_each_member's_sign": {"agree": 1, "disagree": 1}, "on_each_pair's_order": {"agree": 1, "disagree": 0}, "mean_difference": 1.38, "mean_absolute_difference_as_percent_of_the_mean_size": 262.9, "mean_absolute_difference_in_changes_between_members_as_percent_of_their_mean_size": 0.0}}}, {"quantity": "the reaction energy, in eV", "methods_and_checks": ["Plane-wave PAW DFT on slabs in the DFT code, with no zero-point terms. A learned potential proposed the structures, r²SCAN+rVV10 converged them, and any other method is a single point on those. This sort of step hasn't been checked against measurements. Where 17 of our saddles' energies from the gas were set against experiments, mostly for small molecules on silicon and metals, r²SCAN+rVV10 was off by 0.38 eV on average (70% of their mean size), and too low in 16. On the same structures the error was 0.30 eV (55%) in rev-vdW-DF2, 0.28 eV (51%) in RPBE. RPBE has no dispersion term, so can put a state that dispersion binds, as it does a large adsorbed molecule, far too high. The methods' agreement is therefore also counted without it. A value “on a cluster” is a hybrid's on the slab, corrected to the named method on a cluster that is cut from it, and so isn't independent of that hybrid's."], "members": [{"member": "AlEt₃ monomer", "note": "Its own record lists a doubt.", "r²SCAN+rVV10": -1.09, "HSE06-D3(BJ)": -1.09, "rev-vdW-DF2": -0.94, "RPBE": -0.73}, {"member": "BEt₃", "r²SCAN+rVV10": -0.18, "HSE06-D3(BJ)": -0.22, "rev-vdW-DF2": -0.05, "RPBE": 0.11, "ωB97M-V on a cluster": -0.3}, {"member": "ZnEt₂", "note": "Its own record lists a doubt.", "r²SCAN+rVV10": -0.88, "HSE06-D3(BJ)": -0.94, "rev-vdW-DF2": -0.71, "RPBE": -0.47, "ωB97M-V on a cluster": -1.03}], "agreement": {"margin": 0.03, "all methods but RPBE and ωB97M-V on a cluster": {"on_each_member's_sign": {"agree": 3, "disagree": 0}, "on_each_pair's_order": {"agree": 3, "disagree": 0}}, "all methods": {"on_each_member's_sign": {"agree": 2, "disagree": 1}, "on_each_pair's_order": {"agree": 3, "disagree": 0}}, "HSE06-D3(BJ) against r²SCAN+rVV10": {"on_each_member's_sign": {"agree": 3, "disagree": 0}, "on_each_pair's_order": {"agree": 3, "disagree": 0}, "mean_difference": -0.0333, "mean_absolute_difference_as_percent_of_the_mean_size": 4.7, "mean_absolute_difference_in_changes_between_members_as_percent_of_their_mean_size": 6.6}, "rev-vdW-DF2 against r²SCAN+rVV10": {"on_each_member's_sign": {"agree": 3, "disagree": 0}, "on_each_pair's_order": {"agree": 3, "disagree": 0}, "mean_difference": 0.15, "mean_absolute_difference_as_percent_of_the_mean_size": 20.9, "mean_absolute_difference_in_changes_between_members_as_percent_of_their_mean_size": 4.4}, "RPBE against r²SCAN+rVV10": {"on_each_member's_sign": {"agree": 2, "disagree": 1}, "on_each_pair's_order": {"agree": 3, "disagree": 0}, "mean_difference": 0.353, "mean_absolute_difference_as_percent_of_the_mean_size": 49.3, "mean_absolute_difference_in_changes_between_members_as_percent_of_their_mean_size": 13.2}, "ωB97M-V on a cluster against r²SCAN+rVV10": {"on_each_member's_sign": {"agree": 2, "disagree": 0}, "on_each_pair's_order": {"agree": 1, "disagree": 0}, "mean_difference": -0.135, "mean_absolute_difference_as_percent_of_the_mean_size": 25.5, "mean_absolute_difference_in_changes_between_members_as_percent_of_their_mean_size": 4.3}}}]}